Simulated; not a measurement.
{"formula": "Sr4(BO3)2(O2)", "space_group": "P-1", "property": "spin–orbit splittings at the band edges", "method": {"name": "r²SCAN with spin–orbit coupling", "program": "dft", "known_error": "In our tests on 11 semiconductors with no atom heavier than tellurium, r²SCAN's split-off energies were typically 5% under the measured ones (in Carrier and Wei, arXiv:cond-mat/0403409), while its gaps are usually too narrow, and its spin splittings have had only one test against measurement (Sakano et al., arXiv:1205.3005)."}, "notes": ["The bands, and so the gap, were made self-consistent with spin–orbit coupling, with no atom moved.", "The crystal has an inversion, which with time reversal keeps every level twofold, so no band's spins are split.", "Coordinates of k are in the reciprocal axes of the conventional cell.", "The remaining notes are on the crystal's structure and ground state.", "The gap in r²SCAN is typically 20 to 30% too narrow, by our tests."], "caution": "The crystal's structure or ground state is in some doubt; see the notes after the results.", "structure": {"cell": {"a": 6.66, "b": 8.706, "c": 8.63, "alpha": 120.43, "beta": 88.8, "gamma": 104.02}, "sites": [["Sr", "2i", 0.1696, 0.102, 0.3814], ["Sr", "2i", 0.2138, 0.3902, 0.8776], ["Sr", "2i", 0.2615, 0.6093, 0.465], ["Sr", "2i", 0.278, 0.0181, 0.9069], ["B", "2i", 0.0032, 0.3089, 0.1385], ["B", "2i", 0.4708, 0.6382, 0.7811], ["O", "2i", -0.001, 0.2861, 0.2877], ["O", "2i", 0.0421, 0.8449, 0.0355], ["O", "2i", 0.0595, 0.484, 0.167], ["O", "2i", 0.2161, 0.0708, 0.6526], ["O", "2i", 0.1792, 0.8838, 0.4874], ["O", "2i", 0.3757, 0.465, 0.6343], ["O", "2i", 0.4897, 0.202, 0.2307], ["O", "2i", 0.4728, 0.3455, 0.0578]], "relaxed_in": "r²SCAN", "starting_structure": "a calculated one from the Alexandria database"}, "values": {"r²SCAN_gap_without_the_coupling_eV": 3.75, "r²SCAN_gap_with_the_coupling_eV": 3.75, "valence_top_at": "zone-boundary point k = (0, 0.5, 0)", "conduction_bottom_at": "Γ", "valence_spin_splitting_meV": 0, "valence_spin_splitting_coefficient_α_eV_Å": 0, "conduction_spin_splitting_meV": 0, "conduction_spin_splitting_coefficient_α_eV_Å": 0}, "ground_state": {"method": "r²SCAN", "program": "dft", "energy_above_hull_meV_per_atom": 53, "magnetic_order": "none"}, "notes_on_the_results": {"notes": ["Without the coupling, neither edge is a threefold level that lies clear of the other bands, so no split-off energy is given.", "The remaining notes are on the crystal's structure and ground state.", "The crystal's relaxation moved far from the starting structure."]}, "run_times": {"this_property": ["r²SCAN+SOC single point with band energies (28 atoms, 36 k-points, with a search for the band edges over many further k-points): 39 s on 16 vCPUs (AMD EPYC)."]}}